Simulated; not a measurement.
{"formula": "ZnBe2Se3", "space_group": "Cc", "property": "point defect", "of": {"defect": "Zn vacancy"}, "method": {"name": "HSE06 supercell at one k-point, with the atoms held where r²SCAN left them after a search in PBEsol, and corrected for its size", "program": "VASP 6.6.1, with our DFT code for the band gap and the permittivities, and pydefect 0.10.1 for the correction", "known_error": "This sort of defect wasn't checked systematically, but donors' levels deeper than 0.1 eV were 0.3 eV from measured ones on average, and anion vacancies' 0.5 eV; it binds localised holes less deeply than our study in r²SCAN, by up to 2 eV in the widest gaps."}, "notes": ["Charges from +4 to −2 were calculated, in a supercell of 48 atoms whose images lie 9.9 Å apart. There, at one mean-value k-point, away from Γ, VASP relaxed 33 defect structures with PBEsol, and then, with r²SCAN, the best at each charge that the defect held. A relaxation stops, often at its first step in the second functional, once it is predicted to gain under 4 meV more in the first or 8 meV in the second, and that gain is counted. One that runs out of steps may have up to 50 meV left. The size correction (after Kumagai and Oba) uses a static permittivity of 8.2 to 8.3 by axis.", "At a charge of 0 or above, the vacancy's holes can bond the anions around it in many ways. So further starting structures brought those anions together, or moved one towards the empty site. The most promising new structures, if any, were also relaxed in r²SCAN, and count where it finds them clearly lower. A still lower one isn't ruled out.", "The remaining notes are on the crystal's structure and ground state.", "The gap in r²SCAN is typically 20 to 30% too narrow, by our tests."], "caution": "Some of these results are doubtful; see the notes after them.", "structure": {"cell": {"a": 6.517, "b": 11.322, "c": 6.505, "beta": 109.1}, "sites": [["Zn", "4a", 0, 0.0863, 0], ["Be", "4a", -0.0002, 0.4167, 0.0014], ["Be", "4a", 0.002, 0.2543, 0.502], ["Se", "4a", 0.1047, 0.4183, 0.3682], ["Se", "4a", 0.1349, 0.2621, 0.8701], ["Se", "4a", 0.1394, 0.0951, 0.3934]], "relaxed_in": "r²SCAN", "starting_structure": "a calculated one from the Alexandria database"}, "values": {"host_band_gap_eV": 3.53, "stable_charges": null, "transition_levels": [{"charges": "+2/-1", "above_valence_band_eV": null, "below_conduction_band_eV": null}, {"charges": "-1/-2", "above_valence_band_eV": 1.08, "below_conduction_band_eV": 2.45}]}, "ground_state": {"method": "r²SCAN", "program": "our DFT code", "energy_above_hull_meV_per_atom": 14, "magnetic_order": "none"}, "notes_on_the_results": {"notes": ["VASP then ran HSE06 on three of the defect's structures and on the perfect cell, with the atoms held. Those are the states that were stable in r²SCAN or might become so, and the hybrid hasn't tested any other charge. The valence-band top is the perfect cell's highest level, moved by r²SCAN's step from its k-point to the true top, and the gap of 3.5 eV is HSE06's by our DFT code.", "As the Fermi level rises through the gap, the defect's charge seems to go from +2 to −1, then −2. (+2/−1) isn't settled: at a charge of +1, no state was found that holds its electron, but with a calculated band mass of 0.38 free-electron masses that would be bound too tightly for a hydrogen-like model. The charge of +2 may not be stable at all, since the state at a charge of 0 may lie lower. The charge of −1 may not be stable at all, since the state at a charge of +1 may lie lower. (−1/−2) lies 1.08 eV above the valence-band top and 2.45 eV below the conduction-band bottom.", "Counting from the valence-band top, the study from r²SCAN's energies, in the same gap, has (+2/−1) unsettled at 0.13 eV; (−1/−2) at 1.40 eV. That study's energy at a charge of −1 isn't plain r²SCAN's, whose self-interaction tends to spread a carrier. The trapped hole's energy is taken from its orbital, as calculated in the same structure without that carrier. Not all of that study's levels are settled.", "At a charge of −2, its 4 nearest Se (at first 2.43 Å away) move about 0.1 Å inwards. At a charge of −1, with one unpaired electron and 45% of the atoms' spin on one Se, its 4 nearest Se (at first 2.43 Å away) move about 0.1 Å inwards. At a charge of +2, one Se atom nearby moves 2.8 Å, into the empty site, and then has 3 Se at 2.50 to 2.60 Å.", "At a charge of −1 a carrier has a wide orbital, which in so small a cell gains up to 0.14 eV too much by exchange with itself, so it may be bound that much less. With self-interaction taken out, the study in r²SCAN traps a hole 1.40 eV from the valence-band top, at a charge of −1. Methods can differ by half an eV or more on such a carrier, even on one structure.", "These further numbers aren't settled. By HSE06's own states, at +2, −1 and −2, (+2/−1) lies 0.30 eV above the valence-band top. The energy of so spread a hole depends on the cell. At its one k-point, the perfect crystal's highest filled level lies 0.09 eV below the valence-band top, and the hole gains up to 0.14 eV by exchange with itself.", "At a charge of +2 it has in effect become Se on Zn's site beside a vacancy of Se. No barrier to that change was calculated, so a plain vacancy may persist, with other levels. Only the nearest neighbours are listed, so longer bonds may be left out.", "HSE06 often makes so wide a gap too narrow, by a few tenths of an eV or, in the widest, by over 2 eV, so levels may lie further from one edge or both than is given, and one just inside the true gap may be missed."]}, "run_times": {"this_property": ["Our DFT code, r²SCAN single point (12 atoms, 36 k-points): 9 s on 4 vCPUs (Intel Xeon 6975P-C).", "Our DFT code, HSE06 single point with band energies (12 atoms, 3×3×3 k-mesh, bands at 3 k-points): 64 s on 16 vCPUs (Intel Xeon Platinum 8488C).", "Our DFT code, r²SCAN single point with band energies (12 atoms, 100 k-points, bands at 4 k-points): 15 s on 4 vCPUs (AMD EPYC 9R14).", "Our DFT code, r²SCAN DFPT Γ-point phonons, permittivity and Born charges with their ground state (12 atoms, 36 k-points, further k-points of its own for the field's response): 31 s on 16 vCPUs (AMD EPYC).", "pydefect, finite-size charge corrections, 39 runs: 2 to 3 s each on 4 vCPUs, summing to 82 s.", "Its runs, timed or not, include those on the perfect crystal, and the semilocal search for the defect's structures."]}}